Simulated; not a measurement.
{"formula": "AgCrF6", "space_group": "P-1", "property": "lattice thermal conductivity", "of": {"temperature_K": 300}, "method": {"name": "the phonons' Boltzmann equation by relaxation times, with three-phonon and isotope scattering but none by spins, and wave-like tunnelling between branches, on forces from r²SCAN+U", "program": "The DFT code and phono3py 4.13, with our own scripts for the force constants", "known_error": "In our tests near 300 K, some in PBEsol, crystals that were too anharmonic for this method or had imaginary modes came out at 0.3 to 4 times the measured value."}, "notes": ["The crystal is taken as perfectly ordered, and any mixing of its elements on one kind of site, as in a solid solution, would usually lower the conductivity, and greatly if their masses differ widely.", "The forces are those of the ferrimagnetic state that was calculated, at 0 K. Heat that the spins carry is left out, and so is their scattering of phonons. That scattering would lower the lattice's part, above all where the spins are disordered. In our test at 300 K, MnF₂, MnO and MnTe, and NiO and Fe₂O₃ with a U, came out at 0.7 to 1.4 times their measured conductivities, but Cr₂O₃ at 3.4 times.", "An element's sites are numbered in the order in which the structure lists them.", "Wavevectors q are in the reciprocal axes of the conventional cell.", "The remaining notes are on the crystal's structure and ground state.", "r²SCAN+U can choose the wrong magnetic order, or give one to a crystal that really has none."], "caution": "Some of these results are doubtful; see the notes after them.", "values": {"conductivity_W_per_m_K": null}, "structure": {"cell": {"a": 4.903, "b": 5.095, "c": 5.399, "alpha": 64.86, "beta": 88.52, "gamma": 60.37}, "sites": [["Ag", "1a", 0, 0, 0], ["Cr", "1f", 0.5, 0, 0.5], ["F", "2i", 0.1278, 0.1432, 0.2808], ["F", "2i", 0.2645, 0.1644, 0.7346], ["F", "2i", 0.4522, 0.4058, 0.287]], "relaxed_in": "r²SCAN+U (U = 1 eV on Cr)", "starting_structure": "a calculated one, made by putting other elements into a structure from the Materials Project or the Crystallography Open Database and relaxing it with the learned potential PET-OMat"}, "ground_state": {"method": "r²SCAN+U", "program": "dft", "energy_above_hull_meV_per_atom": 0, "magnetic_order": "ferrimagnetic"}, "notes_on_the_results": {"notes": ["The conductivity isn't settled, since the fitted force constants give imaginary phonons, among them one of 8i cm⁻¹ at q = (1/12, 0, −1/6) (in the Brillouin zone of P-1), with 44% of its kinetic energy on F (15% on F2 and 15% on F3), 36% on Ag and 20% on Cr, which may be the fit's error or a real instability.", "With the imaginary modes simply left out, phono3py gives 3.8 W/(m K) at 300 K, as a mean over directions, with principal values from 2.2 to 5.1. That is by relaxation times and tunnelling, and without four-phonon scattering. It may be far off, and counts as no value. In our test in DFT, five real crystals with modes of up to 110i cm⁻¹ came out at 0.3 to 1.9 times their measured conductivities.", "A separate calculation of its harmonic spectrum, by frozen waves, found no imaginary mode at its own wavevectors.", "The remaining notes are on the crystal's structure and ground state.", "The crystal has moments on Ag, which has no U, and in our tests on such compounds the gap in r²SCAN+U was typically a third of HSE06's."]}, "run_times": {"this_property": ["Drawing of randomly displaced supercells: 1 s on 4 vCPUs (AMD EPYC).", "r²SCAN+U single point, 95 runs (spin-polarised): from 15 s (24 atoms, 12 k-points) to 7.8 min (40 atoms, 12 k-points) on 4 vCPUs, summing to 1.8 h.", "r²SCAN+U single point, 87 runs (spin-polarised): from 9 s (24 atoms, 24 k-points) to 2.5 min (40 atoms, 16 k-points) on 16 vCPUs, summing to 43 min.", "PBEsol+U single point, 4 runs (8 atoms, spin-polarised): from 4 s (48 k-points, light settings) to 16 s (80 k-points) on 4 vCPUs, summing to 39 s.", "PBEsol+U single point (8 atoms, 384 k-points, spin-polarised): 13 s on 16 vCPUs (AMD EPYC).", "PBEsol+U search for the lowest filling of the orbitals, 2 runs (8 atoms, 3×3×3 k-mesh, spin-polarised, light settings): 10 to 13 s each on 4 vCPUs (Intel Xeon).", "PBEsol+U relaxation, 3 runs (8 atoms, spin-polarised): from 17 s (180 k-points, 5 steps) to 36 s (180 k-points, 9 steps) on 4 vCPUs, summing to 77 s.", "PBEsol+U single point with band energies, 2 runs (8 atoms, 392 k-points, spin-polarised): 28 s (bands at 60 k-points) and 46 s (bands at 588 k-points) on 4 vCPUs (Intel Xeon 6975P-C).", "PBEsol+U DFPT permittivity and Born charges with their ground state (8 atoms, 392 k-points, 8×8×8 k-mesh for the field's response in a reduced basis, 1,200-point k-mesh for the sum of the electric susceptibility, spin-polarised): 2.4 min on one H100 GPU.", "phono3py, harmonic phonons, after a fit of force constants to given forces (8 atoms, 1,331 q-points): 2.2 min on 16 vCPUs (AMD EPYC).", "phono3py, phonon Boltzmann transport by relaxation times with three-phonon scattering, after a fit of force constants to given forces (8 atoms, 1,331 q-points): 11 min on 16 vCPUs (AMD EPYC).", "Together these used 22 vCPU-hours and 2.4 min of an H100."]}}